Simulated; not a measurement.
{"material": "amorphous Ta₉₀Ti₁₀ oxide", "nominal_atomic_percent": {"O": 71.01, "Ta": 26.09, "Ti": 2.9}, "how_its_cells_were_made": "The learned potential PET-MAD-S 1.6 cooled 6 melts of about 100 atoms (starting temperature 3700 to 4500 K) at 81 to 99 K/ps, with its pressure corrected to DFT's, to 45% of their starting temperature, and then to 300 K in a few ps. VASP, in r²SCAN+rVV10 without spin, then relaxed each glass's atoms and volume at 0 K. Springs kept the hot anions from pairing. So fast a quench leaves more disorder than a real glass has, and the composition may really crystallise or unmix.", "cell": "Number 1 of 6. One cell's values scatter about the glass's.", "atoms_in_the_cell": {"O": 71, "Ta": 26, "Ti": 3}, "structure": {"method": "A learned potential's quench, last relaxed in r²SCAN+rVV10 by our DFT code.", "cubic_cell_side_angstrom": 11.082, "positions_angstrom": {"O": [[3.01, 4.33, 1.89], [5.17, 7.08, 1.25], [10.3, 3.63, 1.31], [5.1, 9.47, 6.46], [9.66, 8.75, 3.09], [5.76, 7.29, 3.99], [7.97, 4.6, 10.93], [0.81, 7.19, 4.58], [3.87, 9.17, 3.37], [0.24, 10.72, 7.8], [4.11, 1.69, 1.28], [7.87, 6.77, 7.99], [7.99, 4.24, 5.08], [10.15, 3.15, 3.81], [7.22, 1.64, 6.03], [2.78, 4.18, 9.94], [1.73, 2.5, 0.5], [3.9, 3.31, 7.62], [5.24, 4.32, 0.52], [9.2, 4.57, 8.35], [1.91, 1.73, 8.87], [6.06, 0.06, 9.73], [5.22, 0.97, 7.33], [1.28, 2.98, 6.59], [8.25, 7.36, 5.14], [3.11, 7.87, 5.6], [2.52, 6.89, 10.57], [8.99, 0.44, 4.24], [2.81, 10.38, 7.77], [0.2, 0.35, 10.5], [3.2, 6.5, 3.52], [9.74, 8.42, 8.36], [7.94, 7.18, 0.84], [7.04, 9.29, 2.38], [6.2, 4.22, 8.12], [6.2, 10.97, 4.21], [0.52, 0.71, 4.66], [8.13, 9.74, 10.76], [1.79, 7.88, 7.64], [4.47, 6.74, 7.33], [8.88, 0.13, 8.73], [1.28, 5.25, 7.8], [1.47, 9.07, 10.11], [4.25, 8.54, 9.22], [0.44, 6.08, 1.55], [10.22, 9.35, 5.67], [10.01, 2.22, 6.08], [2.82, 5.3, 5.71], [4.8, 4.67, 4.34], [9.4, 5.94, 3.51], [10.51, 6.55, 6.49], [0.09, 0.98, 2.09], [4.68, 9.63, 0.87], [7.8, 10.09, 6.64], [2.23, 8.27, 1.48], [3.16, 10.77, 10.43], [8.89, 1.75, 11.05], [7.35, 2.24, 9.1], [6.0, 6.33, 9.92], [0.99, 9.55, 3.43], [9.05, 10.76, 1.91], [10.54, 8.55, 0.63], [6.95, 5.39, 2.54], [2.5, 2.64, 4.22], [6.56, 0.58, 1.11], [4.6, 2.14, 10.0], [1.0, 4.58, 3.96], [10.65, 3.04, 9.83], [6.26, 5.93, 5.96], [7.54, 2.19, 3.18], [10.7, 6.44, 9.85]], "Ta": [[1.48, 6.55, 6.42], [5.35, 8.46, 2.47], [0.62, 2.55, 4.93], [10.02, 7.81, 4.66], [6.13, 6.02, 8.09], [9.61, 9.99, 7.48], [3.6, 8.78, 7.43], [2.2, 3.51, 8.21], [8.74, 3.33, 9.8], [7.41, 5.83, 4.32], [10.65, 4.78, 2.69], [9.7, 6.38, 8.22], [11.07, 1.99, 0.37], [4.86, 0.42, 0.08], [0.75, 7.24, 0.07], [8.75, 8.82, 1.15], [6.27, 10.97, 6.12], [8.53, 2.39, 4.96], [3.57, 3.33, 0.36], [1.5, 11.0, 9.18], [10.64, 10.79, 3.32], [6.53, 5.69, 0.64], [3.01, 4.38, 3.74], [3.24, 8.71, 10.82], [4.47, 6.4, 5.26], [7.45, 0.39, 2.8]], "Ti": [[2.29, 8.21, 3.34], [5.47, 2.42, 8.36], [7.84, 0.4, 10.17]]}}, "density": {"method": "The volume that VASP's r²SCAN+rVV10 gave after the learned potential's quench.", "known_error": "It was 4% from the measured density (root mean square) in 45 oxide glasses and dense films.", "g_per_cm3": 7.3}, "thermal_conductivity": {"method": "Calculated by the harmonic theory of Allen and Feldman, in r²SCAN+rVV10 without spin, by our plane-wave PAW DFT code. That relaxed the cell's atoms again at its volume, to 0.003 eV/Å, and found its force constants by perturbation theory, at 500 eV and Γ. They were interpolated to 4×4×4 wavevectors, with the long-ranged forces of the Born charges. A mode's diffusivity sums its couplings to the others by the heat flux, and we gave that sum's delta function a Gaussian's standard deviation of 1.1 meV, which is four spacings of the lower half of the modes. The modes have Bose–Einstein statistics, and the structure is frozen at every temperature. Anharmonicity, the long free paths of sound waves, any electrons' heat and a film's interfaces are left out.", "known_error": "It usually reads low, and it failed its check on films. For about 55 bulk oxide glasses at room temperature, it gave a median 0.8 of the measured value, and 0.65 to 1.1 for eight in ten. About a quarter of those were measured as diffusivities, which we multiplied by our own heat capacities. For 19 oxide and nitride films the median was 0.8 too, but that range was 0.5 to 1.6, and it predicted the changes between one laboratory's films no better than assuming none. In–Zn and In–Ga–Zn oxides read 0.45 to 0.75, and no oxide of Hf or Zr could be checked. Other temperatures are nearly unchecked, and the cold values can be much lower still, as Si₃N₄'s was at 100 K.", "at_300_k_w_per_m_k": 0.679, "along_x_y_and_z_at_300_k_w_per_m_k": [0.699, 0.687, 0.652], "by_temperature_w_per_m_k": {"100 K": 0.355, "150 K": 0.479, "200 K": 0.568, "250 K": 0.632, "300 K": 0.679, "400 K": 0.741, "500 K": 0.778, "600 K": 0.801}}, "dielectric_response": {"method": "Perturbation theory in r²SCAN+rVV10 by our DFT code, on a shifted 2×2×2 mesh, with the ions' part from the harmonic modes at Γ. One soft mode can dominate that part in a cell.", "known_error": "These weren't themselves checked against measurements. In 356 oxide cells both constants were a median 2% above those of a method in VASP, whose static constant erred by about 25% against measured oxides. That one was 1.6 to 1.8 times too high for five of nine films with much La or Zr, and only 0.4 to 0.6 of the four highest measured constants, those of Nb₂O₅, SrTa₂O₆, LaLuO₃ and a bismuth borate.", "electronic_dielectric_constant": 4.46, "static_dielectric_constant": 20.3, "mean_born_charges_e": {"O": -2.56, "Ta": 6.35, "Ti": 5.47}}, "run_times": ["r²SCAN+rVV10 relaxation, perturbation theory with a field and Allen–Feldman sums in our DFT code (100 atoms): 708 s on 16 vCPUs (AMD EPYC)."]}